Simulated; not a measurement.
{"formula": "Li7Cu2N3", "space_group": "R-3m", "property": "relaxed structure and formation energy", "method": {"name": "r²SCAN", "program": "dft", "known_error": "On compounds other than oxides and halides in our tests, it missed measured formation enthalpies by 0.06 eV per atom and volumes by 1.6% on average. Its competing phases and elements may have used any of our builds. Put on one zero, their energies agreed within 0.13 meV per atom in nine of ten, but about one magnetic run in fifty ended in another state."}, "notes": ["A learned potential took the relaxation's first steps, and DFT finished it. No distortion of lower symmetry was looked for, except any that an order of spins or orbitals brings, so the crystal may be unstable against one.", "The hull is built from a list of measured and predicted phases of these elements, in the same method. Most of those were relaxed by a learned potential and then loosely by DFT, which in a few left the potential's cell as it was.", "In our tests the cohesive energies of 22 transition metals missed by 0.4 eV per atom on average, and a compound carries its elements' errors in proportion.", "A label such as Li1 counts that element's sites, in the structure's order.", "The formation energy is relative to bcc Li, fcc Cu and N₂ molecules.", "Our list of phases has no other structure of this formula, so none was compared.", "The relaxed crystal is itself among the listed phases, one from the Materials Project."], "caution": "Some of these results are doubtful; see the notes after them.", "values": {"formation_energy_eV_per_atom": -0.398, "energy_above_hull_meV_per_atom": 11, "cohesive_energy_eV_per_atom": 3.16, "band_gap_eV": 0.32, "gap_is_direct": false, "least_direct_gap_eV": 0.77, "density_g_per_cm3": 2.82, "volume_Å3_per_atom": 10.68, "magnetic_order": "none", "dimensions_of_bonding": 3, "is_polar": false, "nearest_neighbours_Å": {"Cu–N": 1.84, "Li–N": 1.86, "Li–Li": 2.1}, "neighbours": {"Li1": "2 N at 1.86 Å (180° apart)", "Li2": "3 Li (1 at 2.10 and 2 at 2.11 Å) and 3 N at 2.11 Å", "Cu": "2 N at 1.84 Å (180° apart)", "N1": "2 Cu at 1.84 Å (180° apart) and 6 Li at 2.11 Å [NCu₂Li₆ hexagonal bipyramid]", "N2": "1 Cu at 1.84 Å and 7 Li (1 at 1.86 and 6 at 2.11 Å) [NCuLi₇ hexagonal bipyramid]"}, "shortest_distances_of_other_pairs_Å": {"Li–Cu": 2.8, "Cu–Cu": 3.66}, "lowest_mixture_of_other_formulas": [{"formula": "Li5CuN2", "space_group": "Immm", "share_of_atoms": 0.667, "formation_energy_eV_per_atom": -0.428, "structure_is_from": "our own calculations"}, {"formula": "Li2CuN", "space_group": "Pnma", "share_of_atoms": 0.333, "formation_energy_eV_per_atom": -0.369, "structure_is_from": "Alexandria"}], "energy_above_that_mixture_meV_per_atom": 11}, "structure": {"cell": {"a": 6.331, "c": 11.074}, "sites": [["Li", "3a", 0, 0, 0], ["Li", "18g", 0.334, 0, 0.5], ["Cu", "6c", 0, 0, 0.3335], ["N", "3b", 0, 0, 0.5], ["N", "6c", 0, 0, 0.1676]], "relaxed_in": "r²SCAN", "before_relaxation": {"source": "a calculated one from the Materials Project", "space_group": "R-3m", "cell": {"a": 6.327, "c": 11.091}, "sites": [["Li", "3a", 0, 0, 0], ["Li", "18g", 0.3339, 0, 0.5], ["Cu", "6c", 0, 0, 0.3335], ["N", "3b", 0, 0, 0.5], ["N", "6c", 0, 0, 0.1676]]}}, "notes_on_the_results": {"notes": ["With a gap as narrow as this crystal's, r²SCAN can put the wrong valley lowest, as it does in Ge.", "Through its 2 N, Li1 shares corners with 12 Li (Li–N–Li 90°). Through its 3 N, Li2 shares edges with 3 Li, and corners with 11 Li (Li–N–Li 90 to 180°). That count leaves out Cu.", "No moments survive from a start with parallel spins.", "The band gap is indirect, from the zone-boundary point k = (0, 0, 1.5) to the zone-boundary point k = (0.5, 0, 0.5). The least direct gap lies at the zone-boundary point k = (0.5, 0, 0.5). Here k is in the reciprocal axes of the conventional cell.", "In r²SCAN, a gap as narrow as this crystal's is often half the real one, or less."]}, "run_times": {"relaxation_and_ground_state": ["r²SCAN single point, 3 runs (12 atoms): from 8 s (7×7×7 k-mesh) to 14 s (72 k-points, spin-polarised) on 4 vCPUs (Intel Xeon), summing to 35 s.", "r²SCAN relaxation (12 atoms, 175 k-points, 6 steps): 9 s on 4 vCPUs (Intel Xeon 6975P-C).", "r²SCAN single point with band energies, 2 runs (12 atoms, 175 k-points): 6 s (bands at 39 k-points) and 22 s (bands at 139 k-points) on 4 vCPUs (Intel Xeon).", "Together these used 4.8 vCPU-minutes."]}}